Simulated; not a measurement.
{"formula": "RuRhPd2", "space_group": "R3m", "property": "relaxed structure and formation energy", "method": {"name": "r²SCAN", "program": "dft", "known_error": "On alloys and other crystals with few anions or none in our tests, it missed measured formation enthalpies by 0.05 eV per atom and volumes by 1.5% on average. Its competing phases and elements may have used any of our builds. Put on one zero, their energies agreed within 0.13 meV per atom in nine of ten, but about one magnetic run in fifty ended in another state."}, "notes": ["A learned potential took the relaxation's first steps, and DFT finished it. No distortion of lower symmetry was looked for, except any that an order of spins or orbitals brings, so the crystal may be unstable against one.", "The hull is built from a list of measured and predicted phases of these elements, in the same method. Most of those were relaxed by a learned potential and then loosely by DFT, which in a few left the potential's cell as it was.", "In our tests the cohesive energies of 22 transition metals missed by 0.4 eV per atom on average, and a compound carries its elements' errors in proportion.", "The states at the Fermi level are averaged over about 0.1 eV.", "A label such as Pd1 counts that element's sites, in the structure's order.", "The formation energy is relative to hcp Ru, fcc Rh and fcc Pd (ferromagnetic in r²SCAN, unlike the real metal; the moments lower that metal by about 10 meV per Pd atom).", "Our list of phases has no other structure of this formula, so none was compared."], "structure": {"cell": {"a": 2.736, "c": 26.412}, "sites": [["Ru", "3a", 0, 0, 0], ["Rh", "3a", 0, 0, 0.2559], ["Pd", "3a", 0, 0, 0.4165], ["Pd", "3a", 0, 0, 0.8371]], "relaxed_in": "r²SCAN", "before_relaxation": {"source": "a calculated one from the Alexandria database", "space_group": "R3m", "cell": {"a": 2.755, "c": 26.824}, "sites": [["Ru", "3a", 0, 0, 0], ["Rh", "3a", 0, 0, 0.2552], ["Pd", "3a", 0, 0, 0.4161], ["Pd", "3a", 0, 0, 0.8364]]}}, "values": {"formation_energy_eV_per_atom": 0.066, "energy_above_hull_meV_per_atom": 70, "cohesive_energy_eV_per_atom": 4.92, "band_gap_eV": 0.0, "states_at_fermi_level_per_eV_per_atom": 1.45, "unenhanced_sommerfeld_coefficient_mJ_per_K2_per_mol_of_atoms": 3.41, "density_g_per_cm3": 12.13, "volume_Å3_per_atom": 14.27, "magnetic_order": "none", "dimensions_of_bonding": 3, "is_polar": true, "nearest_neighbours_Å": {"Ru–Rh": 2.58, "Ru–Pd": 2.71, "Pd–Pd": 2.74}, "neighbours": {"Ru": "3 Rh at 2.58 Å, 3 Pd at 2.71 Å and 6 Ru at 2.74 Å [anticuboctahedron]", "Rh": "3 Ru at 2.58 Å, 6 Rh at 2.74 Å and 3 Pd at 2.76 Å [anticuboctahedron]", "Pd1": "3 Ru at 2.71 Å and 9 Pd (6 at 2.74 and 3 at 2.79 Å) [cuboctahedron]", "Pd2": "9 Pd (6 at 2.74 and 3 at 2.79 Å) and 3 Rh at 2.76 Å [cuboctahedron]"}, "lowest_mixture_of_other_formulas": [{"formula": "RuRh", "space_group": "P-3m1", "share_of_atoms": 0.5, "formation_energy_eV_per_atom": -0.008, "structure_is_from": "Alexandria"}, {"formula": "Pd", "share_of_atoms": 0.5}], "energy_above_that_mixture_meV_per_atom": 70}, "notes_on_the_results": {"notes": ["Weak moments appear on a coarse mesh of k-points, but not on the finest."]}, "run_times": {"relaxation_and_ground_state": ["The learned potential PET-MAD, first guess at the structure, which DFT may not use (4 atoms): 14 s on 4 vCPUs (AMD EPYC).", "r²SCAN single point, 15 runs: from 16 s (4 atoms, 169 k-points, spin-polarised) to 56 s (8 atoms, 361 k-points, spin-polarised, light settings) on 4 vCPUs (Intel Xeon), summing to 7.6 min.", "r²SCAN single point, 2 runs (8 atoms, 392 k-points, spin-polarised, light settings): 17 to 31 s each on 16 vCPUs (Intel Xeon).", "r²SCAN relaxation, 2 runs (4 atoms, 784 k-points, spin-polarised, 5 steps): 56 s to 1.8 min each on 4 vCPUs (Intel Xeon).", "r²SCAN relaxation, 2 runs (4 atoms, 3,456 k-points, spin-polarised): 36 s (5 steps) and 56 s (6 steps) on 16 vCPUs (Intel Xeon).", "r²SCAN single point with band energies (4 atoms, 784 k-points, bands at 338 k-points): 52 s on 4 vCPUs (Intel Xeon).", "Together these used 83 vCPU-minutes."]}}